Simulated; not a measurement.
{"property": "segregation of a dopant, solute or vacancy to a planar fault", "host": "Rh", "host_structure": "fcc", "fault": "coherent twin boundary on (1 1 1)", "guest": "W on a site of Rh", "series": ["Guests on sites of Rh at the coherent twin boundary on (1 1 1) in fcc Rh"], "definition": "A segregation energy is that of the cell with the guest at a site, less that with it at the reference, 8.8 Å from the fault's middle. A negative one means that the fault binds the guest.", "method": "r²SCAN, with plane waves and PAW, in a fixed periodic cell of 192 sites, in which the faults lie 18 Å apart and the guest 9.3 Å from its images. The learned potential PET-MAD, which knows no charge, relaxed 15 starts, with the guest or its neighbours pushed off each site. r²SCAN relaxed every atom, from each ideal site, keeping each start's symmetry. The plane waves faded out smoothly about a cutoff of 450 eV, with Gaussian smearing of 0.2 eV, and energies are taken to zero width. It was relaxed on 4×4×1 k-points, and its energy is on 7×7×2. The DFT code's search for lower electronic states ran on each final structure, on the coarser mesh, and included magnetic ones. PBEsol and RPBE repeated the main sites as single points on r²SCAN's structures, at 360 and 360 eV. The structures were scaled by 0.995 for PBEsol and 1.014 for RPBE, which brings the pure host to that functional's own volume. There is no spin–orbit coupling, and no vibration or temperature. Neighbours are listed out to 3.28 Å, or to 1.22 times the nearest one's distance if that is more.", "known_errors": "No segregation energy has been checked directly. The changes that they imply in an intrinsic fault's energy missed their check against four measured alloys of Cu and Ag, with 5 to 10% of solute: all fell, as measured, but the median error was 75% (8 mJ/m²), and the three of Cu fell too far. Wider or longer cells, or denser k-meshes, moved the energies of ten substitutional solutes in nonmagnetic elemental metals by 0.005 eV (5%) on average, and at most by 0.02. Larger cells weren't tried in compounds. A search with three times the starts and no symmetry changed one of 13 cases drawn at random, none of them an interstitial, by over 0.01 eV. That was Ni in TiN, by 0.06, which can leave its site in several directions. A metal's expansion is an estimate, corrected by the finer mesh's stress and a guessed stiffness, and can differ by 0.05 Å from its relaxed structure's.", "segregation_energy_on_the_site_nearest_the_fault's_middle_eV": {"r2SCAN": -0.059, "PBEsol": -0.06, "RPBE": -0.053}, "agreement": "The methods agree on the sign. They span 0.007, or 12% of their mean size.", "lowest_site_near_the_fault": {"height_ang": -2.2, "segregation_energy_eV": {"r2SCAN": -0.106, "PBEsol": -0.098, "RPBE": -0.088}}, "sites": [{"height_ang": 0.0, "segregation_energy_eV": {"r2SCAN": -0.059, "PBEsol": -0.06, "RPBE": -0.053}, "r2SCAN": {"without_the_guest": {"stacking": "hexagonal", "neighbours_ang": "6 Rh at 2.688, 6 Rh at 2.693", "bader_charge_e": -0.01}, "neighbours_ang": "6 Rh at 2.662, 6 Rh at 2.678", "move_off_the_site_ang": 0.0, "bader_charge_e": 1.17, "segregation_on_the_coarser_mesh_eV": -0.069}}, {"height_ang": -2.2, "segregation_energy_eV": {"r2SCAN": -0.106, "PBEsol": -0.098, "RPBE": -0.088}, "r2SCAN": {"without_the_guest": {"stacking": "cubic", "neighbours_ang": "3 Rh at 2.682, 6 Rh at 2.688, 3 Rh at 2.693", "bader_charge_e": 0.01}, "neighbours_ang": "9 Rh at 2.664, 3 Rh at 2.690", "move_off_the_site_ang": 0.03, "bader_charge_e": 1.18, "segregation_on_the_coarser_mesh_eV": -0.12}}, {"height_ang": -4.39, "segregation_energy_eV": {"r2SCAN": -0.014}, "r2SCAN": {"without_the_guest": {"stacking": "cubic", "neighbours_ang": "3 Rh at 2.682, 9 Rh at 2.688", "bader_charge_e": 0.0}, "neighbours_ang": "9 Rh at 2.666, 3 Rh at 2.672", "move_off_the_site_ang": 0.0, "bader_charge_e": 1.18, "segregation_on_the_coarser_mesh_eV": -0.019}}, {"height_ang": -6.58, "segregation_energy_eV": {"r2SCAN": 0.015}, "r2SCAN": {"without_the_guest": {"stacking": "cubic", "neighbours_ang": "12 Rh at 2.688", "bader_charge_e": 0.0}, "neighbours_ang": "9 Rh at 2.667, 3 Rh at 2.675", "move_off_the_site_ang": 0.0, "bader_charge_e": 1.18, "segregation_on_the_coarser_mesh_eV": 0.01}}, {"height_ang": -8.78, "role": "the reference", "stands_at_eV": 0.0, "r2SCAN": {"without_the_guest": {"stacking": "cubic", "neighbours_ang": "12 Rh at 2.688", "bader_charge_e": 0.0}, "neighbours_ang": "6 Rh at 2.666, 6 Rh at 2.672", "move_off_the_site_ang": 0.0, "bader_charge_e": 1.18}}], "change_in_the_fault's_energy_for_each_percent_of_those_sites_mJ_per_m2": {"about": "It's an estimate for dilute guests spread at random, with no segregation. One part sums the energies on the 5 atomic planes of Rh nearest the fault, and is uncertain by about 1.9, from the reference alone. The other is from the fault's own stress, as each per cent changes the lattice by +0.044%, taken as alike along all axes.", "r2SCAN": -8.0, "its_parts": {"from_the_sites": -7.7, "from_the_lattice": -0.3}}, "relaxation_volume_at_the_reference_from_the_cell's_pressure_r2SCAN_ang3": 1.8, "clean_fault_r2SCAN": {"energy_mJ_per_m2": 118, "expansion_along_the_normal_ang": 0.0, "volume_for_each_site_ang3": 13.73}, "perfect_crystal_r2SCAN": {"space_group": "Fm-3m (225)", "unstrained_cell_to_which_the_indices_refer": {"a_ang": 3.801, "b_ang": 3.801, "c_ang": 3.801, "alpha": 90.0, "beta": 90.0, "gamma": 90.0}, "bulk_modulus_at_fixed_shape_and_sites_GPa": 281}, "structures_r2SCAN": {"about": "The atoms are those nearest the guest, in Å from it, with z along the fault's normal.", "cell_ang": [[8.063, -4.655, 0.0], [0.0, 9.311, 0.0], [0.0, 0.0, 35.118]], "at_a_height_of_0.0_ang": ["W 0.000 0.000 0.000", "Rh -1.332 0.769 -2.173", "Rh -1.332 0.769 2.173", "Rh 0.000 -1.538 -2.173", "Rh 0.000 -1.538 2.173", "Rh 1.332 0.769 -2.173", "Rh 1.332 0.769 2.173", "Rh 1.335 2.321 0.000", "Rh 2.678 -0.004 0.000", "Rh -1.342 -2.317 0.000", "Rh 1.342 -2.317 0.000", "Rh -2.678 -0.004 0.000", "Rh -1.335 2.321 0.000", "Rh -2.695 -1.556 -2.204", "Rh -2.695 -1.556 2.204", "Rh 2.695 -1.556 -2.204", "Rh 2.695 -1.556 2.204", "Rh 0.000 3.112 -2.204", "Rh 0.000 3.112 2.204", "Rh -1.342 -0.775 -4.382", "Rh -1.342 -0.775 4.382", "Rh 0.000 1.550 -4.382", "Rh 0.000 1.550 4.382", "Rh 1.342 -0.775 -4.382", "Rh 1.342 -0.775 4.382", "Rh 4.029 2.326 0.000", "Rh 0.000 -4.653 0.000", "Rh -4.029 2.326 0.000", "Rh 4.030 0.777 -2.202", "Rh 4.030 0.777 2.202"], "at_the_reference": ["W 0.000 0.000 0.000", "Rh 1.333 2.309 0.000", "Rh 2.666 0.000 0.000", "Rh -1.333 -2.309 0.000", "Rh 1.333 -2.309 0.000", "Rh -2.666 0.000 0.000", "Rh -1.333 2.309 0.000", "Rh 1.335 0.771 -2.183", "Rh -1.335 -0.771 2.183", "Rh 1.335 -0.771 2.183", "Rh 0.000 -1.541 -2.183", "Rh 0.000 1.541 2.183", "Rh -1.335 0.771 -2.183", "Rh 2.693 1.555 2.199", "Rh -2.693 -1.555 -2.199", "Rh 0.000 -3.110 2.199", "Rh 2.693 -1.555 -2.199", "Rh -2.693 1.555 2.199", "Rh 0.000 3.110 -2.199", "Rh 4.032 2.328 0.000", "Rh 0.000 4.655 0.000", "Rh 4.032 -2.328 0.000", "Rh 2.690 -3.103 2.196", "Rh 1.342 -3.881 -2.196", "Rh -1.342 3.881 2.196", "Rh -2.690 3.103 -2.196", "Rh 1.342 0.775 4.392", "Rh -1.342 -0.775 -4.392", "Rh 0.000 -1.550 4.392", "Rh 1.342 -0.775 -4.392"]}, "run_times": ["r²SCAN relaxation of the perfect crystal, in the DFT code (1 atoms): 13 s on 8 vCPUs (AMD EPYC).", "r²SCAN relaxation of a fault, with single points of it and of the perfect crystal, in the DFT code (16 atoms): 461 s on 16 vCPUs (AMD EPYC).", "a search of a guest's sites and forms on the learned potential PET-MAD (192 atoms): 69 s on 16 vCPUs (Intel Xeon).", "r²SCAN runs of the wide cell without a guest, in the DFT code, 2 runs (192 atoms): 391 to 958 s each on 16 vCPUs (AMD EPYC, Intel Xeon).", "r²SCAN relaxation and single point of a guest at one site, in the DFT code, 5 runs (192 atoms): 2,344 to 5,306 s each on 32 vCPUs (AMD EPYC, Intel Xeon).", "PBEsol search for the perfect crystal's volume, in the DFT code (1 atoms): 7 s on 8 vCPUs (AMD EPYC).", "PBEsol single points on r²SCAN's structures, in the DFT code, 3 runs (192 atoms): 739 to 1,696 s each on 16 vCPUs (AMD EPYC).", "RPBE search for the perfect crystal's volume, in the DFT code (1 atoms): 8 s on 8 vCPUs (AMD EPYC).", "RPBE single points on r²SCAN's structures, in the DFT code, 3 runs (192 atoms): 1,545 to 2,471 s each on 16 vCPUs (AMD EPYC, AMD EPYC 9755, Intel Xeon 6975P-C)."]}